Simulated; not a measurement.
{"formula": "AgZn2AlS4", "space_group": "I-42m", "property": "Seebeck coefficient against doping and temperature", "of": {"carriers": "electrons"}, "method": {"name": "Boltzmann equation at a constant relaxation time, on r²SCAN's bands with spin–orbit coupling", "program": "The DFT code and BoltzTraP2 26.3.1"}, "notes": ["BoltzTraP2 interpolated the bands from 169 k-points that symmetry leaves distinct, and misses further points near the edges by about 2 meV.", "Each mass is that of one parabolic band with as many electrons and the same conductivity or Seebeck coefficient.", "The values without an axis are for grains of all orientations side by side.", "While one sign of carrier conducts, the coefficient depends on how the relaxation time changes with energy, and not on its length. The second set of values has scattering in proportion to the density of states, which in doped crystals missed measurements by more, nearly always falling short, and sometimes had the wrong sign.", "The highest power factor is sought among the dopings of 10¹⁷ to 10²¹ per cm³ that give the coefficient the carriers' own sign, and leave the Fermi level within 0.5 eV of the gap.", "Doping only moves the Fermi level in the static crystal's bands, which is crude at 10²¹ per cm³. Phonon drag and polarons are left out, and whether the crystal can be so doped or so heated isn't calculated.", "The remaining notes are on the crystal's structure and ground state.", "r²SCAN puts Cu's and Ag's filled d levels too high, so such a compound's gap is typically 0.6 to 1.1 eV too narrow, and can close."], "caution": "Some of these results are doubtful; see the notes after them.", "structure": {"cell": {"a": 5.538, "c": 10.63}, "sites": [["Ag", "2a", 0, 0, 0], ["Zn", "4d", 0, 0.5, 0.25], ["Al", "2b", 0, 0, 0.5], ["S", "8i", 0.2292, 0.2292, 0.3711]], "relaxed_in": "r²SCAN", "starting_structure": "a calculated one from the Alexandria database"}, "values": {"net_doping_per_cm3": [1e+18, 1e+19, 1e+20, 1e+21], "seebeck_coefficient_microvolt_per_K": {"300 K": [-301, -126, -34, null], "600 K": [-391, -203, -66, null], "900 K": [-446, -254, -96, null]}, "seebeck_coefficient_with_scattering_by_density_of_states_microvolt_per_K": {"300 K": [-251, -89, -15, null], "600 K": [-339, -154, -32, null], "900 K": [-390, -199, -50, null]}, "seebeck_coefficient_by_axis_microvolt_per_K": {"a": {"300 K": [-301, -126, -34, null], "600 K": [-392, -203, -66, null], "900 K": [-447, -254, -97, null]}, "c": {"300 K": [-301, -126, -33, null], "600 K": [-391, -202, -66, null], "900 K": [-446, -253, -95, null]}}, "conductivity_over_relaxation_time_1e18_per_ohm_m_s": {"300 K": [0.12, 1.2, 9.9, null], "600 K": [0.12, 1.1, 9.7, null], "900 K": [0.11, 1.1, 9.4, null]}, "conductivity_over_relaxation_time_by_axis_1e18_per_ohm_m_s": {"a": {"300 K": [0.12, 1.2, 9.8, null], "600 K": [0.12, 1.1, 9.7, null], "900 K": [0.11, 1.1, 9.4, null]}, "c": {"300 K": [0.12, 1.2, 9.9, null], "600 K": [0.12, 1.2, 9.7, null], "900 K": [0.11, 1.1, 9.4, null]}}, "fermi_level_above_the_conduction_band_bottom_eV": {"300 K": [-0.02, 0.07, 0.31, null], "600 K": [-0.1, 0.04, 0.3, null], "900 K": [-0.21, -0.02, 0.29, null]}, "conductivity_mass_in_electron_masses": {"300 K": [0.23, 0.24, 0.29, null], "600 K": [0.24, 0.25, 0.29, null], "900 K": [0.26, 0.26, 0.3, null]}, "seebeck_mass_in_electron_masses": {"300 K": [0.22, 0.22, 0.24, null], "600 K": [0.23, 0.23, 0.24, null], "900 K": [0.23, 0.23, 0.25, null]}, "highest_power_factor_over_relaxation_time_1e10_W_per_m_K2_s": {"300 K": 1.9, "600 K": 5.2, "900 K": 9.3}, "doping_at_that_power_factor_per_cm3": {"300 K": 9e+18, "600 K": 3e+19, "900 K": 5e+19}, "seebeck_coefficient_at_that_power_factor_microvolt_per_K": {"300 K": -134, "600 K": -135, "900 K": -138}, "gap_of_these_bands_eV": 2.42}, "ground_state": {"method": "r²SCAN", "program": "dft", "energy_above_hull_meV_per_atom": 13, "magnetic_order": "none"}, "notes_on_the_results": {"notes": ["The bands have a gap of 2.42 eV, against a gap of 2.42 eV without spin–orbit coupling.", "Within 0.3 eV of their bottom, the conduction bands have minima at Γ (one valley).", "A null Seebeck coefficient at one doping is where the Fermi level would lie over 0.5 eV beyond the gap, which wasn't calculated."], "on_the_method": {"known_error": "In our only tests with gaps over 1 eV in r²SCAN, on three oxides and TiCoSb, whose gaps reach 2.2 eV, it fell short of all 14 measured coefficients, typically by a third."}}, "run_times": {"this_property": ["r²SCAN+SOC single point with band energies, 3 runs (8 atoms, 75 k-points): from 12 s (bands at 30 k-points) to 23 s (bands at 112 k-points) on 16 vCPUs (AMD EPYC), summing to 49 s.", "BoltzTraP2, band interpolation and Boltzmann transport (8 atoms, 12 bands, 169 irreducible k-points): 5 s on 4 vCPUs (AMD EPYC).", "BoltzTraP2, band interpolation and search for valleys (8 atoms, 12 bands, 169 irreducible k-points): 2 s on 4 vCPUs (AMD EPYC).", "Together these used 14 vCPU-minutes."]}}